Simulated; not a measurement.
{"formula": "NbV2Ga2", "space_group": "C2/m", "property": "Bader charges", "method": {"name": "r²SCAN, with Bader's analysis of the density", "program": "our DFT code", "known_error": "In our tests on over 100 crystals, our DFT code's and VASP's mean charges of an element differed by 0.01 e in the median, and by about 0.3 e at most, in perchlorates, where our DFT code's match a calculation with all the electrons."}, "notes": ["A Bader charge is not an oxidation state: in a salt it's usually smaller, and in an alloy it also counts how the atoms share the space.", "Our own script averages the atoms' charges, and gives any maximum of the density on a bond between two like atoms of a non-metal or metalloid to those atoms.", "Electrons between the atoms, as in an electride, count as an atom's unless the density has a maximum there."], "values": {"mean_charges_e": {"Nb": 0.35, "V": 0.49, "Ga": -0.66}, "mean_basin_volumes_Å3": {"Nb": 16.2, "V": 12.3, "Ga": 16.8}}, "structure": {"cell": {"a": 9.005, "b": 3.407, "c": 6.578, "beta": 132.53}, "sites": [["Nb", "2a", 0, 0, 0], ["V", "4i", 0.4001, 0, 0.6159], ["Ga", "4i", 0.1846, 0, 0.7708]], "relaxed_in": "r²SCAN", "starting_structure": "a calculated one from the Alexandria database"}, "ground_state": {"method": "r²SCAN", "program": "our DFT code", "energy_above_hull_meV_per_atom": 100, "magnetic_order": "none"}, "run_times": {"this_property": ["Our DFT code, r²SCAN single point with Bader charges (5 atoms, 1,296 k-points): 54 s on 4 vCPUs (Intel Xeon)."]}}